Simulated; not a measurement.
{"property": "adsorption energy", "adsorbate": "HNMe2", "adsorbate_name": "dimethylamine", "adsorbate_formula": "C2H7N", "surface": "bare Cu(110)", "series": ["Adsorption of HNMe2 on bare Cu, changing the face"], "definition": "The energy of the slab with one adsorbate, less those of the relaxed clean slab and the free adsorbate, so that a negative one means binding. It has no zero-point, thermal or spin–orbit term.", "method": "Plane-wave PAW DFT, with a dipole correction and Gaussian smearing of 0.2 eV, extrapolated to none. r²SCAN+rVV10 relaxed the slabs at a cutoff of 570 eV with a shifted 2×2 mesh, and their energies are single points with a shifted 4×4 mesh. rev-vdW-DF2 and vdW-DF2 each relaxed the lowest structure and its references again, with no search of its own (so a looser form may be lower in it) and with the slab scaled to its own lattice, at 510 eV (570 for vdW-DF2). The free adsorbate is in a box, at Γ with 0.01 eV of smearing, relaxed from a conformer that the learned potential OrbMol chose. The DFT code's cutoffs are the middle of a smooth edge, and its single points have its search for lower electronic states. The slab's runs have no spin.", "slab": "The slab was cut from the bulk crystal, with 6 atomic layers. The lowest 2 are held at the bulk's places. Its cell has 72 Cu, and one adsorbate on one side, which is 0.93 per nm².", "search": "The learned potential PET-MAD with D3 and another learned potential proposed poses from 240 starts and 48 further moves. DFT took a few steps in 9 trials, and went on to relax 4. The search was for the whole molecule, and didn't look for its reactions, whose products may lie much lower. Starts were put in contact, so a barrier may lie between the gas and a structure here.", "known_errors": "Against 16 measured energies of NH₃ and small organic molecules on Cu, Ag, Au and Pt, r²SCAN+rVV10 failed our check. It missed them by 0.22 eV on average (31% of their mean), always binding too strongly, and changes between like cases by 0.22 eV (42%). The other methods' errors in the energies were 11% in rev-vdW-DF2, 34% in vdW-DF2 and 55% in RPBE (4 cases). Against the RPA on its own structures, on Cu, Ru, Mo and TiN, r²SCAN+rVV10 bound molecules more strongly by 0.42 eV on average (44%, in 38 cases), and atoms and radicals by 0.45 eV (12%, in 17). rev-vdW-DF2 did so by 21% and 13%. In 70 random cases, two searches that were at least as thorough as this one differed by over 0.05 eV in five (by up to 1.2 eV, or about 50%), and in a sixth only one of them found a minimum with the molecule whole. So a lower structure is missed in a few per cent or more. In 25 cases, 1.3 to 2 times the area moved the energy by 0.02 eV on average (1%), and 0.19 at most. On ten metallic faces two more held layers moved CO's and O's energies by 0.06 eV on average (2%), and by 0.13 at most.", "adsorption_energy_eV": {"r²SCAN+rVV10": -1.3, "rev-vdW-DF2": -1.1, "vdW-DF2": -0.89}, "agreement": "The 3 functionals agree on the sign. They span 0.41 eV, or 32% of r²SCAN+rVV10's value.", "log10_of_the_desorption_rate_per_s": {"about": "Only an estimate, which takes the binding energy for the barrier. Its prefactor of 1e16 per second is assumed, and could be off by two or three powers of ten. Each 0.1 eV of error in the energy is about another, and r²SCAN+rVV10 mostly binds too strongly, so the true rate is probably higher, and may lie outside the range. A reaction may come first.", "150 °C": {"r²SCAN+rVV10": 1, "range_over_the_functionals": [1, 5]}, "300 °C": {"r²SCAN+rVV10": 5, "range_over_the_functionals": [5, 8]}}, "in_r²SCAN+rVV10": {"geometry": {"about": "A bond here is a distance within 0.4 Å of the sum of two covalent radii, or 0.3 Å with H.", "binding": "Its N is bonded to 1 Cu of the surface.", "bonds_to_the_surface": {"adsorbate N (which had bonds to 2 C and 1 H) to surface Cu": {"ang": [2.05], "bond_index_ICOBI": [0.21]}}, "height_of_its_lowest_N_over_the_outermost_Cu_ang": 2.12, "its_most_changed_bonds_free_and_adsorbed_ang": {"C–N": [[1.452, 1.472], [1.452, 1.472]]}, "angles_free_and_adsorbed_deg": {"at its bonded N": [[109.4, 109.4, 112.1], [108.4, 108.6, 111.1]]}, "largest_move_in_the_slab_but_for_H_ang": {"Cu": 0.09}, "shortest_distance_to_its_periodic_images_ang": 6.36}, "parts_of_the_energy_eV": {"straining_the_slab": 0.04, "straining_the_adsorbate": 0.02, "between_its_periodic_images_without_the_slab": 0.0, "joining_the_two_in_those_shapes": -1.36}, "rVV10's_term_within_the_whole_eV": -0.31, "bader_charges_e": {"net_on_the_adsorbate's_atoms": 0.07, "at_its_closest_bonds_before_and_after": {"adsorbate N (which had bonds to 2 C and 1 H)": [-1.03, -1.05], "surface Cu": [-0.01, 0.19]}}, "dipole_of_the_free_adsorbate_debye": 0.97, "work_function_clean_and_covered_eV": [4.53, 3.64], "d_band_centre_of_the_clean_site_from_the_fermi_level_eV": {"Cu": -2.43}, "structure": {"about": "In Å, from the slab's nearest atom, with z along the outward normal.", "cell_ang": [[10.07, 0.0, 0.0], [0.0, 10.681, 0.0], [0.0, 0.0, 27.0]], "adsorbate": ["C 1.25 0.24 2.68", "N -0.07 0.26 2.03", "C -1.00 -0.66 2.70", "H 1.90 0.99 2.22", "H 1.18 0.43 3.75", "H 1.70 -0.75 2.53", "H -0.44 1.21 2.09", "H -2.00 -0.53 2.28", "H -1.04 -0.48 3.78", "H -0.69 -1.69 2.51"], "nearest_atoms_of_the_slab": ["Cu 0.00 0.00 0.00", "Cu -2.55 0.01 -0.13", "Cu 2.55 0.00 -0.13", "Cu 0.00 3.58 -0.10", "Cu 0.00 -3.55 -0.10", "Cu -1.26 1.79 -1.23", "Cu 2.52 3.57 -0.09", "Cu 1.26 1.79 -1.23", "Cu -2.51 -3.55 -0.09", "Cu -1.26 -1.77 -1.23", "Cu -2.51 3.57 -0.09", "Cu -5.03 0.01 -0.09"]}}, "as_the_other_functionals_relaxed_it": {"rev-vdW-DF2": {"lattice_longer_by_percent": 1.3, "bond_from_its_N_to_Cu_ang": 2.07}, "vdW-DF2": {"lattice_longer_by_percent": 5.4, "bond_from_its_N_to_Cu_ang": 2.16}}, "orbital_levels_from_the_vacuum_eV": {"about": "An empty level within 1.2 eV of the vacuum is left out.", "r²SCAN+rVV10": {"free_adsorbate": {"highest_filled": -5.28}}}, "runs_below": "They are those on the slab with its adsorbate, and any that ran out of memory. The references' had like inputs, and are left out with their warnings. The first steps were stopped after six on purpose, which the DFT code can call a failure.", "run_times": ["relaxations with a learned potential, and not DFT (82 atoms): 25 s on one shared H100.", "search for poses with the learned potential PET-MAD-S 1.6.0 and D3 (82 atoms): 1,062 s on 16 vCPUs (AMD EPYC).", "r²SCAN+rVV10 first steps from several poses in the DFT code, 3 runs (82 atoms): 195 to 1,116 s each on 8 vCPUs (AMD EPYC, Intel Xeon).", "r²SCAN+rVV10 relaxation, 4 runs (82 atoms): 107 to 1,119 s each on 8 vCPUs (AMD EPYC, Intel Xeon).", "r²SCAN+rVV10 single point, 2 runs (82 atoms): 593 to 730 s each on 16 vCPUs (AMD EPYC, Intel Xeon).", "rev-vdW-DF2 relaxation (82 atoms): 1,073 s on 8 vCPUs (Intel Xeon).", "rev-vdW-DF2 single point (82 atoms): 97 s on 16 vCPUs (AMD EPYC).", "vdW-DF2 relaxation (82 atoms): 702 s on 8 vCPUs (AMD EPYC).", "vdW-DF2 single point (82 atoms): 146 s on 16 vCPUs (AMD EPYC)."]}